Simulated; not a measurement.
{"series": "Wet etching by NH₂OH, by its O, with 3 further water molecules: Si–OSiH₃, with F or CH₃ on the centre", "what_changes": "the number of CH₃ groups on the centre", "about": "These values are gathered from the members' own records, and the series may have further members that aren't given here. A pair of members is compared in the methods that have both. The methods disagree on it if two put it in opposite orders, each by more than any stated margin, and it's otherwise too close to tell if one is within that margin. Signs are counted likewise. A percentage is null where the mean size is within the margin. Agreement between methods doesn't show that they're right.", "quantities": [{"quantity": "the free-energy barrier at 25 °C, in kJ/mol, as the largest rise from the separate reactants, their complex or an intermediate", "methods_and_checks": ["Each cluster is a free molecule, whose name gives the bond that breaks after a dash, or as atoms 1 and 2 of its SMILES, and one step's rate isn't a film's etch rate. The functionals' values are def2-TZVPD single points by PySCF 2.15.1, in SMD water unless another continuum is named, on B3LYP-D4's structures, which a learned potential proposed, and with B3LYP-D4's vibrations. Any CCSD(T) is Psi4 1.11's DLPNO, with MP2's correction to the basis limit and ωB97M-V's solvation. The separate reactants are the cluster alone, and the etchant with its waters, each at 1 mol/L but for water, which is pure. Every method's barrier is along the path whose top is the lowest found by ωB97M-V, though it may start from a minimum beside that path, and every method's highest free energy is on that same path, which needn't be the lowest by the other methods. These calculations missed their check against measurements. ωB97M-V's barriers are 13 kJ/mol (17%) off on average for molecules in water, and order 49 of 53 clearly different pairs rightly, but its differences are about as far off as the measured ones are large. Against films' etch rates it's 27 kJ/mol (30%) off for Si, Ge and their compounds, and 44 (54%) too low for metals' oxides. It orders only 24 of 35 clear pairs of films rightly, and wrongly makes nitride faster than silica in dilute HF, and Ge slower than Si in H₂O₂."], "members": [{"member": "SiF₃–OSiH₃", "note": "Associative.", "ωB97M-V": 37.0, "PBE0-D3(BJ)": 38.1, "r²SCAN-D4": 35.8, "LC-ωPBE-D3(BJ)": 38.5, "CCSD(T)": 50.4, "ωB97M-V in C-PCM": 42.0}, {"member": "Si(CH₃)₃–OSiH₃", "note": "Associative.", "ωB97M-V": 109.8, "PBE0-D3(BJ)": 113.8, "r²SCAN-D4": 107.9, "LC-ωPBE-D3(BJ)": 110.5, "ωB97M-V in C-PCM": 131.9}], "agreement": {"margin": 4.0, "all methods": {"on_each_member's_sign": {"agree": 2, "disagree": 0}, "on_each_pair's_order": {"agree": 1, "disagree": 0}}, "PBE0-D3(BJ) against ωB97M-V": {"on_each_member's_sign": {"agree": 2, "disagree": 0}, "on_each_pair's_order": {"agree": 1, "disagree": 0}, "mean_difference": 2.55, "mean_absolute_difference_as_percent_of_the_mean_size": 3.5, "mean_absolute_difference_in_changes_between_members_as_percent_of_their_mean_size": 4.0}, "r²SCAN-D4 against ωB97M-V": {"on_each_member's_sign": {"agree": 2, "disagree": 0}, "on_each_pair's_order": {"agree": 1, "disagree": 0}, "mean_difference": -1.55, "mean_absolute_difference_as_percent_of_the_mean_size": 2.1, "mean_absolute_difference_in_changes_between_members_as_percent_of_their_mean_size": 1.0}, "LC-ωPBE-D3(BJ) against ωB97M-V": {"on_each_member's_sign": {"agree": 2, "disagree": 0}, "on_each_pair's_order": {"agree": 1, "disagree": 0}, "mean_difference": 1.1, "mean_absolute_difference_as_percent_of_the_mean_size": 1.5, "mean_absolute_difference_in_changes_between_members_as_percent_of_their_mean_size": 1.1}, "ωB97M-V in C-PCM against ωB97M-V": {"on_each_member's_sign": {"agree": 2, "disagree": 0}, "on_each_pair's_order": {"agree": 1, "disagree": 0}, "mean_difference": 13.6, "mean_absolute_difference_as_percent_of_the_mean_size": 18.5, "mean_absolute_difference_in_changes_between_members_as_percent_of_their_mean_size": 23.5}}}, {"quantity": "the path's highest free energy above the separate reactants at 25 °C, in kJ/mol", "methods_and_checks": ["Each cluster is a free molecule, whose name gives the bond that breaks after a dash, or as atoms 1 and 2 of its SMILES, and one step's rate isn't a film's etch rate. The functionals' values are def2-TZVPD single points by PySCF 2.15.1, in SMD water unless another continuum is named, on B3LYP-D4's structures, which a learned potential proposed, and with B3LYP-D4's vibrations. Any CCSD(T) is Psi4 1.11's DLPNO, with MP2's correction to the basis limit and ωB97M-V's solvation. The separate reactants are the cluster alone, and the etchant with its waters, each at 1 mol/L but for water, which is pure. Every method's barrier is along the path whose top is the lowest found by ωB97M-V, though it may start from a minimum beside that path, and every method's highest free energy is on that same path, which needn't be the lowest by the other methods. These calculations missed their check against measurements. ωB97M-V's barriers are 13 kJ/mol (17%) off on average for molecules in water, and order 49 of 53 clearly different pairs rightly, but its differences are about as far off as the measured ones are large. Against films' etch rates it's 27 kJ/mol (30%) off for Si, Ge and their compounds, and 44 (54%) too low for metals' oxides. It orders only 24 of 35 clear pairs of films rightly, and wrongly makes nitride faster than silica in dilute HF, and Ge slower than Si in H₂O₂."], "members": [{"member": "SiF₃–OSiH₃", "ωB97M-V": 26.7, "PBE0-D3(BJ)": 29.4, "r²SCAN-D4": 23.5, "LC-ωPBE-D3(BJ)": 29.2, "CCSD(T)": 38.6, "ωB97M-V in C-PCM": 37.2}, {"member": "Si(CH₃)₃–OSiH₃", "ωB97M-V": 109.8, "PBE0-D3(BJ)": 113.8, "r²SCAN-D4": 107.9, "LC-ωPBE-D3(BJ)": 110.5, "ωB97M-V in C-PCM": 131.9}], "agreement": {"margin": 4.0, "all methods": {"on_each_member's_sign": {"agree": 2, "disagree": 0}, "on_each_pair's_order": {"agree": 1, "disagree": 0}}, "PBE0-D3(BJ) against ωB97M-V": {"on_each_member's_sign": {"agree": 2, "disagree": 0}, "on_each_pair's_order": {"agree": 1, "disagree": 0}, "mean_difference": 3.35, "mean_absolute_difference_as_percent_of_the_mean_size": 4.9, "mean_absolute_difference_in_changes_between_members_as_percent_of_their_mean_size": 1.6}, "r²SCAN-D4 against ωB97M-V": {"on_each_member's_sign": {"agree": 2, "disagree": 0}, "on_each_pair's_order": {"agree": 1, "disagree": 0}, "mean_difference": -2.55, "mean_absolute_difference_as_percent_of_the_mean_size": 3.7, "mean_absolute_difference_in_changes_between_members_as_percent_of_their_mean_size": 1.6}, "LC-ωPBE-D3(BJ) against ωB97M-V": {"on_each_member's_sign": {"agree": 2, "disagree": 0}, "on_each_pair's_order": {"agree": 1, "disagree": 0}, "mean_difference": 1.6, "mean_absolute_difference_as_percent_of_the_mean_size": 2.3, "mean_absolute_difference_in_changes_between_members_as_percent_of_their_mean_size": 2.2}, "ωB97M-V in C-PCM against ωB97M-V": {"on_each_member's_sign": {"agree": 2, "disagree": 0}, "on_each_pair's_order": {"agree": 1, "disagree": 0}, "mean_difference": 16.3, "mean_absolute_difference_as_percent_of_the_mean_size": 23.9, "mean_absolute_difference_in_changes_between_members_as_percent_of_their_mean_size": 14.0}}}, {"quantity": "the free energy of the whole reaction with the neutral reagent, between separate molecules with no explicit water at 25 °C, in kJ/mol", "methods_and_checks": ["Each cluster is a free molecule, whose name gives the bond that breaks after a dash, or as atoms 1 and 2 of its SMILES, and one step's rate isn't a film's etch rate. The functionals' values are def2-TZVPD single points by PySCF 2.15.1, in SMD water unless another continuum is named, on B3LYP-D4's structures, which a learned potential proposed, and with B3LYP-D4's vibrations. Any CCSD(T) is Psi4 1.11's DLPNO, with MP2's correction to the basis limit and ωB97M-V's solvation. The separate reactants are the cluster alone, and the etchant with its waters, each at 1 mol/L but for water, which is pure.", "Against eight measured equilibria, ωB97M-V's net reactions are 28 kJ/mol (109%) too favourable for the four in which HF replaces a borate's OH, and 6 (47%) off on average for the rest."], "members": [{"member": "SiF₃–OSiH₃", "ωB97M-V": 19.6, "PBE0-D3(BJ)": 21.8, "r²SCAN-D4": 17.4, "LC-ωPBE-D3(BJ)": 24.5, "CCSD(T)": 20.9, "ωB97M-V in C-PCM": 22.7}, {"member": "Si(CH₃)₃–OSiH₃", "ωB97M-V": 17.8, "PBE0-D3(BJ)": 20.3, "r²SCAN-D4": 17.5, "LC-ωPBE-D3(BJ)": 21.6, "CCSD(T)": 18.7, "ωB97M-V in C-PCM": 21.3}], "agreement": {"margin": 4.0, "all methods": {"on_each_member's_sign": {"agree": 2, "disagree": 0}, "on_each_pair's_order": {"agree": 0, "disagree": 0, "too_close_to_tell": 1}}, "PBE0-D3(BJ) against ωB97M-V": {"on_each_member's_sign": {"agree": 2, "disagree": 0}, "on_each_pair's_order": {"agree": 0, "disagree": 0, "too_close_to_tell": 1}, "mean_difference": 2.35, "mean_absolute_difference_as_percent_of_the_mean_size": 12.6, "mean_absolute_difference_in_changes_between_members_as_percent_of_their_mean_size": null}, "r²SCAN-D4 against ωB97M-V": {"on_each_member's_sign": {"agree": 2, "disagree": 0}, "on_each_pair's_order": {"agree": 0, "disagree": 0, "too_close_to_tell": 1}, "mean_difference": -1.25, "mean_absolute_difference_as_percent_of_the_mean_size": 6.7, "mean_absolute_difference_in_changes_between_members_as_percent_of_their_mean_size": null}, "LC-ωPBE-D3(BJ) against ωB97M-V": {"on_each_member's_sign": {"agree": 2, "disagree": 0}, "on_each_pair's_order": {"agree": 0, "disagree": 0, "too_close_to_tell": 1}, "mean_difference": 4.35, "mean_absolute_difference_as_percent_of_the_mean_size": 23.3, "mean_absolute_difference_in_changes_between_members_as_percent_of_their_mean_size": null}, "CCSD(T) against ωB97M-V": {"on_each_member's_sign": {"agree": 2, "disagree": 0}, "on_each_pair's_order": {"agree": 0, "disagree": 0, "too_close_to_tell": 1}, "mean_difference": 1.1, "mean_absolute_difference_as_percent_of_the_mean_size": 5.9, "mean_absolute_difference_in_changes_between_members_as_percent_of_their_mean_size": null}, "ωB97M-V in C-PCM against ωB97M-V": {"on_each_member's_sign": {"agree": 2, "disagree": 0}, "on_each_pair's_order": {"agree": 0, "disagree": 0, "too_close_to_tell": 1}, "mean_difference": 3.3, "mean_absolute_difference_as_percent_of_the_mean_size": 17.6, "mean_absolute_difference_in_changes_between_members_as_percent_of_their_mean_size": null}}}]}